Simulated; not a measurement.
{"formula": "NaVO(PO4)", "space_group": "P2_1/c", "property": "infrared spectrum", "method": {"name": "r²SCAN+U (U = 1 eV on V), from the harmonic vibrations at Γ and the Born charges, with those charges from Berry phases, and with the electronic permittivity in HSE06", "program": "dft", "known_error": "In our tests of r²SCAN on 200 measured infrared and Raman lines of 41 crystals, half of the frequencies were within 1.6% and nine in ten within 7%, soft ones worst, but no intensity was compared with a measurement; none of those tests was on a magnet."}, "notes": ["In our tests HSE06's electronic permittivity was 5% below the measured one in MnO, and 7 to 25% below PBEsol+U's in four oxides.", "By symmetry, the optical modes are 24Ag + 24Bg, seen in Raman spectra alone; and 23Au + 22Bu, seen in infrared spectra alone.", "Only a few kinds of bond are examined in naming a mode's motion, so it may also stretch others.", "The lines are at their harmonic, transverse frequencies. Stability away from Γ wasn't calculated. Intensities are areas, averaged over directions and for a mole of the formula as it's written. A relative one has the largest as 100, and is null where symmetry forbids the line. Brackets give the direction of the field that is absorbed. Only the main shares of the kinetic energy are given.", "The remaining notes are on the crystal's structure and ground state.", "r²SCAN+U can choose the wrong magnetic order, or give one to a crystal that really has none.", "A U can give moments to a compound with one d electron that really has none, as it does the metal SrVO₃, and VO₂, whose ions really pair."], "structure": {"cell": {"a": 6.525, "b": 8.452, "c": 7.029, "beta": 114.88}, "sites": [["Na", "4e", 0.2447, 0.0842, 0.221], ["V", "4e", 0.2542, 0.7608, 0.477], ["P", "4e", 0.2497, 0.0672, 0.7485], ["O", "4e", 0.0623, 0.1724, 0.5914], ["O", "4e", 0.1549, 0.5376, 0.3736], ["O", "4e", 0.2482, 0.6825, 0.7495], ["O", "4e", 0.3564, 0.5361, 0.1325], ["O", "4e", 0.4278, 0.1818, 0.8987]], "relaxed_in": "r²SCAN+U (U = 1 eV on V)", "starting_structure": "a measured one from the Crystallography Open Database"}, "values": {"infrared_active_lines": 45, "strongest_line_cm-1": 744, "its_intensity_km_per_mol": 1986, "total_intensity_km_per_mol": 8672, "highest_polar_longitudinal_frequency_cm-1": 1151, "lines": [{"frequency_cm-1": 84, "symmetry": "Ag", "relative_intensity": null, "raman_active": true, "kinetic_energy": "Na 74%"}, {"frequency_cm-1": 90, "symmetry": "Bg", "relative_intensity": null, "raman_active": true, "kinetic_energy": "Na 75%, O 22%"}, {"frequency_cm-1": 95, "symmetry": "Au (∥ b)", "relative_intensity": 0, "raman_active": false, "kinetic_energy": "Na 94%"}, {"frequency_cm-1": 101, "symmetry": "Bu (⊥ b)", "relative_intensity": 4, "raman_active": false, "kinetic_energy": "Na 84%"}, {"frequency_cm-1": 111, "symmetry": "Ag", "relative_intensity": null, "raman_active": true, "kinetic_energy": "Na 39%, O 36%, V 25%"}, {"frequency_cm-1": 131, "symmetry": "Bg", "relative_intensity": null, "raman_active": true, "kinetic_energy": "O 63%, P 18%, Na 18%"}, {"frequency_cm-1": 139, "symmetry": "Ag", "relative_intensity": null, "raman_active": true, "kinetic_energy": "O 50%, V 41%"}, {"frequency_cm-1": 159, "symmetry": "Ag", "relative_intensity": null, "raman_active": true, "kinetic_energy": "O 62%, P 20%, Na 17%"}, {"frequency_cm-1": 161, "symmetry": "Au (∥ b)", "relative_intensity": 0, "raman_active": false, "kinetic_energy": "O 68%, V 17%"}, {"frequency_cm-1": 167, "symmetry": "Au (∥ b)", "relative_intensity": 0, "raman_active": false, "kinetic_energy": "O 47%, Na 33%"}, {"frequency_cm-1": 168, "symmetry": "Bg", "relative_intensity": null, "raman_active": true, "kinetic_energy": "O 51%, Na 23%, V 15%"}, {"frequency_cm-1": 173, "symmetry": "Bu (⊥ b)", "relative_intensity": 0, "raman_active": false, "kinetic_energy": "Na 36%, O 34%, V 27%"}, {"frequency_cm-1": 174, "symmetry": "Ag", "relative_intensity": null, "raman_active": true, "kinetic_energy": "O 46%, Na 22%, V 20%"}, {"frequency_cm-1": 175, "symmetry": "Au (∥ b)", "relative_intensity": 0, "raman_active": false, "kinetic_energy": "Na 55%, O 32%"}, {"frequency_cm-1": 183, "symmetry": "Bg", "relative_intensity": null, "raman_active": true, "kinetic_energy": "O 71%, Na 18%"}, {"frequency_cm-1": 195, "symmetry": "Bg", "relative_intensity": null, "raman_active": true, "kinetic_energy": "Na 87%"}, {"frequency_cm-1": 199, "symmetry": "Ag", "relative_intensity": null, "raman_active": true, "kinetic_energy": "O 47%, V 25%, P 24%"}, {"frequency_cm-1": 207, "symmetry": "Bu (⊥ b)", "relative_intensity": 4, "raman_active": false, "kinetic_energy": "Na 46%, O 31%, V 18%"}, {"frequency_cm-1": 214, "symmetry": "Bu (⊥ b)", "relative_intensity": 6, "raman_active": false, "kinetic_energy": "O 50%, Na 33%"}, {"frequency_cm-1": 228, "symmetry": "Au (∥ b)", "relative_intensity": 0, "raman_active": false, "kinetic_energy": "O 72%"}, {"frequency_cm-1": 234, "symmetry": "Ag", "relative_intensity": null, "raman_active": true, "kinetic_energy": "Na 57%, O 37%"}, {"frequency_cm-1": 236, "symmetry": "Bg", "relative_intensity": null, "raman_active": true, "kinetic_energy": "V 52%, O 40%"}, {"frequency_cm-1": 237, "symmetry": "Au (∥ b)", "relative_intensity": 0, "raman_active": false, "kinetic_energy": "O 78%"}, {"frequency_cm-1": 255, "symmetry": "Bg", "relative_intensity": null, "raman_active": true, "kinetic_energy": "O 55%, V 24%"}, {"frequency_cm-1": 256, "symmetry": "Bu (⊥ b)", "relative_intensity": 0, "raman_active": false, "kinetic_energy": "O 87%"}, {"frequency_cm-1": 262, "symmetry": "Ag", "relative_intensity": null, "raman_active": true, "kinetic_energy": "V 58%, O 39%"}, {"frequency_cm-1": 266, "symmetry": "Au (∥ b)", "relative_intensity": 0, "raman_active": false, "kinetic_energy": "Na 39%, O 38%"}, {"frequency_cm-1": 269, "symmetry": "Bu (⊥ b)", "relative_intensity": 5, "raman_active": false, "kinetic_energy": "O 47%, Na 24%, V 21%"}, {"frequency_cm-1": 270, "symmetry": "Bg", "relative_intensity": null, "raman_active": true, "kinetic_energy": "O 60%, V 28%"}, {"frequency_cm-1": 271, "symmetry": "Bu (⊥ b)", "relative_intensity": 4, "raman_active": false, "kinetic_energy": "O 58%, V 30%"}, {"frequency_cm-1": 280, "symmetry": "Ag", "relative_intensity": null, "raman_active": true, "kinetic_energy": "Na 58%, O 37%"}, {"frequency_cm-1": 295, "symmetry": "Bg", "relative_intensity": null, "raman_active": true, "kinetic_energy": "O 58%, P 24%, Na 15%"}, {"frequency_cm-1": 298, "symmetry": "Bu (⊥ b)", "relative_intensity": 0, "raman_active": false, "kinetic_energy": "O 60%, Na 19%, P 16%"}, {"frequency_cm-1": 298, "symmetry": "Au (∥ b)", "relative_intensity": 1, "raman_active": false, "kinetic_energy": "O 85%"}, {"frequency_cm-1": 300, "symmetry": "Ag", "relative_intensity": null, "raman_active": true, "kinetic_energy": "O 68%, P 21%"}, {"frequency_cm-1": 302, "symmetry": "Au (∥ b)", "relative_intensity": 4, "raman_active": false, "kinetic_energy": "O 51%, V 41%"}, {"frequency_cm-1": 305, "symmetry": "Bg", "relative_intensity": null, "raman_active": true, "kinetic_energy": "O 86%"}, {"frequency_cm-1": 308, "symmetry": "Ag", "relative_intensity": null, "raman_active": true, "kinetic_energy": "O 75%, P 16%"}, {"frequency_cm-1": 310, "symmetry": "Bu (⊥ b)", "relative_intensity": 3, "raman_active": false, "kinetic_energy": "O 66%, V 17%"}, {"frequency_cm-1": 316, "symmetry": "Ag", "relative_intensity": null, "raman_active": true, "kinetic_energy": "O 70%, V 20%"}, {"frequency_cm-1": 319, "symmetry": "Bg", "relative_intensity": null, "raman_active": true, "kinetic_energy": "O 46%, Na 28%, V 20%"}, {"frequency_cm-1": 320, "symmetry": "Au (∥ b)", "relative_intensity": 24, "raman_active": false, "kinetic_energy": "O 39%, Na 32%, V 27%"}, {"frequency_cm-1": 323, "symmetry": "Bu (⊥ b)", "relative_intensity": 7, "raman_active": false, "kinetic_energy": "O 83%"}, {"frequency_cm-1": 341, "symmetry": "Bg", "relative_intensity": null, "raman_active": true, "kinetic_energy": "O 77%"}, {"frequency_cm-1": 342, "symmetry": "Ag", "relative_intensity": null, "raman_active": true, "kinetic_energy": "O 66%, V 28%"}, {"frequency_cm-1": 347, "symmetry": "Au (∥ b)", "relative_intensity": 0, "raman_active": false, "kinetic_energy": "O 92%"}, {"frequency_cm-1": 347, "symmetry": "Bu (⊥ b)", "relative_intensity": 17, "raman_active": false, "kinetic_energy": "O 67%, V 25%"}, {"frequency_cm-1": 364, "symmetry": "Bu (⊥ b)", "relative_intensity": 21, "raman_active": false, "kinetic_energy": "O 58%, V 38%"}, {"frequency_cm-1": 367, "symmetry": "Au (∥ b)", "relative_intensity": 6, "raman_active": false, "kinetic_energy": "V 48%, O 47%"}, {"frequency_cm-1": 378, "symmetry": "Bg", "relative_intensity": null, "raman_active": true, "kinetic_energy": "O 57%, V 36%"}, {"frequency_cm-1": 384, "symmetry": "Ag", "relative_intensity": null, "raman_active": true, "kinetic_energy": "O 84%"}, {"frequency_cm-1": 414, "symmetry": "Au (∥ b)", "relative_intensity": 10, "raman_active": false, "kinetic_energy": "O 79%, V 20%"}, {"frequency_cm-1": 418, "symmetry": "Ag", "relative_intensity": null, "raman_active": true, "kinetic_energy": "O 97%"}, {"frequency_cm-1": 421, "symmetry": "Bg", "relative_intensity": null, "raman_active": true, "kinetic_energy": "O 77%, V 22%"}, {"frequency_cm-1": 423, "symmetry": "Bu (⊥ b)", "relative_intensity": 3, "raman_active": false, "kinetic_energy": "O 94%"}, {"frequency_cm-1": 455, "symmetry": "Bg", "relative_intensity": null, "raman_active": true, "kinetic_energy": "O 70%, V 26%"}, {"frequency_cm-1": 463, "symmetry": "Au (∥ b)", "relative_intensity": 3, "raman_active": false, "kinetic_energy": "O 69%, V 28%"}, {"frequency_cm-1": 481, "symmetry": "Ag", "relative_intensity": null, "raman_active": true, "kinetic_energy": "O 97%"}, {"frequency_cm-1": 500, "symmetry": "Au (∥ b)", "relative_intensity": 2, "raman_active": false, "kinetic_energy": "O 91%"}, {"frequency_cm-1": 502, "symmetry": "Bg", "relative_intensity": null, "raman_active": true, "kinetic_energy": "O 81%, V 16%"}, {"frequency_cm-1": 515, "symmetry": "Bu (⊥ b)", "relative_intensity": 0, "raman_active": false, "kinetic_energy": "O 92%"}, {"frequency_cm-1": 545, "symmetry": "Bu (⊥ b)", "relative_intensity": 6, "raman_active": false, "kinetic_energy": "O 68%, P 27%"}, {"frequency_cm-1": 548, "symmetry": "Au (∥ b)", "relative_intensity": 0, "raman_active": false, "kinetic_energy": "O 67%, P 27%"}, {"frequency_cm-1": 582, "symmetry": "Bg", "relative_intensity": null, "raman_active": true, "kinetic_energy": "O 74%, P 26%"}, {"frequency_cm-1": 584, "symmetry": "Ag", "relative_intensity": null, "raman_active": true, "kinetic_energy": "O 72%, P 27%"}, {"frequency_cm-1": 585, "symmetry": "Bu (⊥ b)", "relative_intensity": 0, "raman_active": false, "kinetic_energy": "O 76%, P 24%"}, {"frequency_cm-1": 587, "symmetry": "Ag", "relative_intensity": null, "raman_active": true, "kinetic_energy": "O 69%, P 24%"}, {"frequency_cm-1": 589, "symmetry": "Bg", "relative_intensity": null, "raman_active": true, "kinetic_energy": "O 71%, P 23%"}, {"frequency_cm-1": 590, "symmetry": "Au (∥ b)", "relative_intensity": 0, "raman_active": false, "kinetic_energy": "O 66%, P 25%"}, {"frequency_cm-1": 606, "symmetry": "Au (∥ b)", "relative_intensity": 0, "raman_active": false, "kinetic_energy": "O 75%, P 24%"}, {"frequency_cm-1": 610, "symmetry": "Bg", "relative_intensity": null, "raman_active": true, "kinetic_energy": "O 75%, P 21%"}, {"frequency_cm-1": 613, "symmetry": "Bu (⊥ b)", "relative_intensity": 4, "raman_active": false, "kinetic_energy": "O 73%, P 19%"}, {"frequency_cm-1": 614, "symmetry": "Ag", "relative_intensity": null, "raman_active": true, "kinetic_energy": "O 76%, P 16%"}, {"frequency_cm-1": 744, "symmetry": "Bu (⊥ b)", "relative_intensity": 100, "raman_active": false, "kinetic_energy": "O 84%, V 16%"}, {"frequency_cm-1": 746, "symmetry": "Ag", "relative_intensity": null, "raman_active": true, "kinetic_energy": "O 84%, V 15%"}, {"frequency_cm-1": 921, "symmetry": "Au (∥ b)", "relative_intensity": 4, "raman_active": false, "kinetic_energy": "O 71%, V 17%"}, {"frequency_cm-1": 926, "symmetry": "Bg", "relative_intensity": null, "raman_active": true, "kinetic_energy": "O 70%, V 19%"}, {"frequency_cm-1": 959, "symmetry": "Au (∥ b)", "relative_intensity": 33, "raman_active": false, "kinetic_energy": "O 78%, P 19%", "motion": "stretches P–O"}, {"frequency_cm-1": 962, "symmetry": "Bg", "relative_intensity": null, "raman_active": true, "kinetic_energy": "O 85%", "motion": "stretches P–O"}, {"frequency_cm-1": 968, "symmetry": "Bu (⊥ b)", "relative_intensity": 28, "raman_active": false, "kinetic_energy": "O 68%, P 31%", "motion": "stretches P–O"}, {"frequency_cm-1": 969, "symmetry": "Ag", "relative_intensity": null, "raman_active": true, "kinetic_energy": "O 77%, P 23%", "motion": "stretches P–O"}, {"frequency_cm-1": 975, "symmetry": "Ag", "relative_intensity": null, "raman_active": true, "kinetic_energy": "O 65%, P 35%", "motion": "stretches P–O"}, {"frequency_cm-1": 978, "symmetry": "Bu (⊥ b)", "relative_intensity": 12, "raman_active": false, "kinetic_energy": "O 86%", "motion": "stretches P–O"}, {"frequency_cm-1": 987, "symmetry": "Bu (⊥ b)", "relative_intensity": 80, "raman_active": false, "kinetic_energy": "O 62%, P 38%", "motion": "stretches P–O"}, {"frequency_cm-1": 988, "symmetry": "Au (∥ b)", "relative_intensity": 0, "raman_active": false, "kinetic_energy": "O 61%, P 38%", "motion": "stretches P–O"}, {"frequency_cm-1": 995, "symmetry": "Bg", "relative_intensity": null, "raman_active": true, "kinetic_energy": "O 61%, P 39%", "motion": "stretches P–O"}, {"frequency_cm-1": 1008, "symmetry": "Ag", "relative_intensity": null, "raman_active": true, "kinetic_energy": "O 57%, P 43%", "motion": "stretches P–O"}, {"frequency_cm-1": 1013, "symmetry": "Au (∥ b)", "relative_intensity": 42, "raman_active": false, "kinetic_energy": "O 75%, P 24%", "motion": "stretches P–O"}, {"frequency_cm-1": 1022, "symmetry": "Ag", "relative_intensity": null, "raman_active": true, "kinetic_energy": "O 76%, P 24%", "motion": "stretches P–O"}, {"frequency_cm-1": 1024, "symmetry": "Bg", "relative_intensity": null, "raman_active": true, "kinetic_energy": "O 71%, P 28%", "motion": "stretches P–O"}, {"frequency_cm-1": 1075, "symmetry": "Au (∥ b)", "relative_intensity": 0, "raman_active": false, "kinetic_energy": "O 71%, P 27%", "motion": "stretches P–O"}, {"frequency_cm-1": 1092, "symmetry": "Bg", "relative_intensity": null, "raman_active": true, "kinetic_energy": "O 68%, P 30%", "motion": "stretches P–O"}, {"frequency_cm-1": 1132, "symmetry": "Bu (⊥ b)", "relative_intensity": 0, "raman_active": false, "kinetic_energy": "O 61%, P 39%", "motion": "stretches P–O"}]}, "ground_state": {"method": "r²SCAN+U", "program": "dft", "energy_above_hull_meV_per_atom": 0, "magnetic_order": "antiferromagnetic"}, "notes_on_the_results": {"notes": ["The Born charges, as means over directions and each element's atoms, are 1.13 for Na, 4.88 for V, 4.18 for P and −2.04 for O. A line's dipole needn't follow from the mean Born charges, since their principal values run from 3.25 to 6.59 for V and from −4.88 to −0.85 for O."]}, "run_times": {"this_property": ["r²SCAN+U finite-difference Γ-point phonons with their ground state (32 atoms, 72 k-points, spin-polarised): 68 min on 16 vCPUs (Intel Xeon).", "r²SCAN+U single point with Berry-phase polarisation, 49 runs (32 atoms, 180 k-points, spin-polarised): 57 s to 4.7 min each on 16 vCPUs, summing to 1.7 h.", "HSE06 single point (32 atoms, 24 k-points, spin-polarised): 9.1 min on 16 vCPUs (Intel Xeon).", "HSE06 DFPT permittivity and Born charges with their ground state (32 atoms, 24 k-points, further k-points of its own for the field's response, spin-polarised): 15 min on 32 vCPUs (Intel Xeon).", "Together these used 55 vCPU-hours."]}}